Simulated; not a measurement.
{"formula": "TlCuPuSe2S", "space_group": "P2_1/m", "property": "relaxed structure and formation energy", "method": {"name": "r²SCAN+rVV10", "program": "dft", "known_error": "On compounds of Pa to Cm in our tests, with or without rVV10, it missed over 50 measured formation enthalpies by 0.07 to 0.08 eV per atom and 147 volumes by 2.2% on average."}, "notes": ["The values with spin–orbit coupling rest on a further run, with no atom moved and the spins started along c. All the others leave it out. With Pa to Cm we haven't tested the coupling's effect on the formation energy against measurement, and it can differ much between functionals and between programs.", "The hull is built from a list of measured and predicted phases of these elements, in the same method. Most of those were relaxed by a learned potential and then loosely by DFT, which in a few left the potential's cell as it was.", "In our tests the cohesive energies of 22 transition metals missed by 0.4 eV per atom on average, and a compound carries its elements' errors in proportion.", "In our tests the cohesive energies of Th to Cm missed by up to 1 eV per atom.", "Without spin–orbit coupling, which lowers free atoms of Tl, Pb, Bi and Po, the cohesive energy is too high.", "The density takes Pu's mass number as 244.", "A label such as Se1 counts that element's sites, in the structure's order.", "Our list of phases has no other structure of this formula, so none was compared.", "A partly filled 5f shell has several states in r²SCAN, and a calculation can end in one that is up to 0.1 eV per atom above the lowest, with another gap and another ranking of the magnetic orders.", "The moments on plutonium are the spins alone, without the orbital moment, which opposes the spin and is usually as large or larger. The real moments on plutonium, and their order, may be quite different, or they may vanish. With five 5f electrons plutonium's real moment is about 1 μB at most, and with six it is zero, so a larger spin here doesn't mean a larger real moment.", "Plutonium has no stable isotope, so this crystal is radioactive.", "r²SCAN+rVV10 can give a metal moments that are too large, or that the real one lacks, and can choose the wrong order."], "caution": "Some of these results are doubtful; see the notes after them.", "structure": {"cell": {"a": 8.829, "b": 3.982, "c": 9.274, "beta": 106.74}, "sites": [["Tl", "2e", 0.2932, 0.25, 0.2643], ["Cu", "2e", 0.423, 0.25, 0.9113], ["Pu", "2e", 0.8251, 0.25, 0.343], ["Se", "2e", 0.3973, 0.25, 0.6396], ["Se", "2e", 0.7096, 0.25, 0.028], ["S", "2e", 0.9579, 0.25, 0.6467]], "relaxed_in": "r²SCAN+rVV10", "before_relaxation": {"source": "a calculated one from the Open Quantum Materials Database", "space_group": "P2_1/m", "cell": {"a": 8.31, "b": 4.039, "c": 9.981, "beta": 109.36}, "sites": [["Tl", "2e", 0.2504, 0.25, 0.2162], ["Cu", "2e", 0.4236, 0.25, 0.9057], ["Pu", "2e", 0.8163, 0.25, 0.3504], ["Se", "2e", 0.4248, 0.25, 0.6578], ["Se", "2e", 0.7305, 0.25, 0.0528], ["S", "2e", 0.9632, 0.25, 0.6347]]}}, "values": {"formation_energy_eV_per_atom": -1.046, "energy_above_hull_meV_per_atom": 40, "cohesive_energy_eV_per_atom": 4.16, "band_gap_eV": 0.0, "states_at_fermi_level_per_eV_per_atom": 0.34, "unenhanced_sommerfeld_coefficient_mJ_per_K2_per_mol_of_atoms": 0.81, "density_g_per_cm3": 7.47, "volume_Å3_per_atom": 26.02, "magnetic_order": "antiferromagnetic", "kind_of_order_is_decided_in_this_method": true, "net_moment_μB_per_formula_unit": 0.0, "formation_energy_with_spin_orbit_eV_per_atom": -1.015, "band_gap_with_spin_orbit_eV": 0.0, "states_at_fermi_level_with_spin_orbit_per_eV_per_atom": 0.44, "dimensions_of_bonding": 3, "is_polar": false, "nearest_neighbours_Å": {"Cu–Se": 2.45, "Pu–S": 2.72, "Tl–S": 3.26}, "neighbours": {"Tl": "2 S at 3.26 Å and 5 Se (2 at 3.29, 1 at 3.33 and 2 at 3.36 Å)", "Cu": "4 Se (1 at 2.45 and 3 at 2.46 Å) and 2 Cu at 2.69 Å [CuSe₄ tetrahedron, angles 103 to 113°]", "Pu": "3 S (1 at 2.72 and 2 at 2.75 Å) and 3 Se (1 at 2.80 and 2 at 2.83 Å) [PuS₃Se₃ octahedron, angles 83 to 94°]", "Se1": "1 Cu at 2.46 Å, 2 Pu at 2.83 Å and 3 Tl (2 at 3.29 and 1 at 3.33 Å)", "Se2": "3 Cu (1 at 2.45 and 2 at 2.46 Å), 1 Pu at 2.80 Å and 2 Tl at 3.36 Å", "S": "3 Pu (1 at 2.72 and 2 at 2.75 Å) and 2 Tl at 3.26 Å"}, "shortest_distances_of_other_pairs_Å": {"Cu–Pu": 3.37, "Tl–Cu": 3.77, "Tl–Tl": 3.98, "Pu–Pu": 3.98}, "lowest_mixture_of_other_formulas": [{"formula": "TlCuPuSe3", "space_group": "Cmcm", "share_of_atoms": 0.667, "formation_energy_eV_per_atom": -1.041, "structure_is_by_analogy": true}, {"formula": "TlCuPuS3", "space_group": "Cmcm", "share_of_atoms": 0.333, "formation_energy_eV_per_atom": -1.176, "structure_is_from": "Alexandria"}], "energy_above_that_mixture_meV_per_atom": 40}, "notes_on_the_results": {"notes": ["DFT reaches this structure both by itself and after a learned potential has taken the relaxation's first steps. No distortion of lower symmetry was looked for, except any that an order of spins or orbitals brings, so the crystal may be unstable against one.", "The states at the Fermi level are averaged over about 0.1 eV. Its bands overlap so little that this average may be what gives it most of them, so they and the Sommerfeld coefficient are only rough.", "The crystal's relaxation moved far from the starting structure.", "Through its 5 Se and 2 S, Tl shares faces with 2 Tl, edges with 2 Tl, 3 Cu and 4 Pu, and corners with 3 Cu and 6 Pu. Through its 4 Se, Cu shares edges with 3 Tl, 2 Cu and 2 Pu, and corners with 3 Tl, 2 Cu (Cu–Se–Cu 108°) and 1 Pu. Through its 3 Se and 3 S, Pu shares edges with 4 Tl, 2 Cu and 4 Pu, and corners with 6 Tl and 1 Cu.", "The formation energy is relative to hcp Tl, fcc Cu, distorted δ-Pu (not its usual form, antiferromagnetic in r²SCAN+rVV10, unlike the real metal), trigonal Se and orthorhombic S₈.", "Any gap is under 0.05 eV, as the valence and conduction bands touch or nearly do. r²SCAN puts the filled 5f levels of plutonium too high and the empty ones too low, which can close a gap."]}, "run_times": {"relaxation_and_ground_state": ["The learned potential PET-OMat, first guess at the structure, which DFT may not use (12 atoms): 10 s on 4 vCPUs (Intel Xeon).", "r²SCAN+rVV10 single point, 2 runs (12 atoms, spin-polarised): 2.7 min (36 k-points) and 4.0 min (32 k-points) on 4 vCPUs (Intel Xeon).", "r²SCAN+rVV10 single point, 21 runs (spin-polarised, light settings): from 74 s (12 atoms, 120 k-points) to 38 min (24 atoms, 60 k-points) on 16 vCPUs, summing to 2.8 h.", "r²SCAN+rVV10 relaxation, 8 runs (spin-polarised): from 3.5 min (12 atoms, 48 k-points, 5 steps) to 67 min (12 atoms, 120 k-points, 11 steps) on 16 vCPUs, summing to 3.2 h.", "r²SCAN+rVV10 relaxation, with its SCF unconverged (12 atoms, 120 k-points, spin-polarised): 5.7 min on 16 vCPUs (Intel Xeon).", "r²SCAN+rVV10 single point with band energies, 2 runs (24 atoms, 160 k-points, bands at 119 k-points, spin-polarised): 12 to 19 min each on 32 vCPUs (Intel Xeon).", "r²SCAN+rVV10 single point with band energies, 2 runs (24 atoms, 160 k-points, bands at 119 k-points, spin-polarised): 11 to 18 min each on 16 vCPUs (Intel Xeon).", "r²SCAN+rVV10 single point with density of states (24 atoms, 36 k-points, 288-point k-mesh for the density of states, spin-polarised): 3.7 min on 16 vCPUs (Intel Xeon).", "r²SCAN+rVV10+SOC single point with density of states (24 atoms, 36 k-points, 288-point k-mesh for the density of states): 68 min on 16 vCPUs (Intel Xeon).", "Together these used 141 vCPU-hours."]}}